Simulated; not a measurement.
{"formula": "Yb2Pb", "space_group": "P6_3/mmc", "property": "surface energy and work function", "of": {"face": "(1 0 -1 0)", "termination": "YbPb, with 2 Yb at 1.55 Å beneath it as cut"}, "method": {"name": "r²SCAN on a slab", "program": "dft", "known_error": "In our r²SCAN tests, work functions were 0.2 eV too low on average and up to 0.7 (37 faces of 16 crystals), and five elements' mean surface energies within 21% of measurement; compounds' are untested."}, "notes": ["The surface stress is rough: in our test on one face of a metal, it went from 0.8 to 1.9 N/m with the mesh and the thickness.", "The cut breaks 21.4 Yb–Pb (3.11 to 3.56 Å) and 10.7 Yb–Yb (3.56 Å) bonds per nm², for the two new faces together.", "The slab is bare and stoichiometric. A learned potential (PET-OMat) chose its cut and starting positions, from which r²SCAN relaxed it. A reconstruction may have been missed, and no other thickness was tried.", "The values leave out spin–orbit coupling.", "The remaining notes are on the crystal's structure and ground state.", "r²SCAN binds trivalent Yb too weakly, by about 0.6 eV for each Yb atom beyond its usual error, and divalent YbCl₂ by 0.4, in our tests against measurement. It also puts Yb's filled 4f levels too high, which narrows the gap of a compound of divalent Yb or closes it."], "caution": "The crystal's structure or ground state is in some doubt; see the notes after the results.", "structure": {"cell": {"a": 5.387, "c": 6.945}, "sites": [["Yb", "2a", 0, 0, 0], ["Yb", "2c", "1/3", "2/3", 0.25], ["Pb", "2d", "1/3", "2/3", 0.75]], "relaxed_in": "r²SCAN", "starting_structure": "a calculated one from the Materials Project", "slab": {"atoms": 18, "thickness_A": 14.0, "surface_cell": {"a": 5.39, "b": 6.95, "gamma": 90.0}}}, "values": {"surface_energy_J_per_m2": 0.99, "work_function_eV": 3.58, "tensile_surface_stress_averaged_over_directions_N_per_m": 1.3, "outer_atoms_move_out_from_slab_middle_A": {"Pb": -0.08, "Yb": 0.18}}, "ground_state": {"method": "r²SCAN", "program": "dft", "energy_above_hull_meV_per_atom": 0, "magnetic_order": "none"}, "notes_on_the_results": {"notes": ["Another cut of this face gives 0.88 J/m².", "The remaining notes are on the crystal's structure and ground state.", "The crystal's relaxation began in space group Pnma with 12 atoms in the primitive cell, and ended within 0.03 Å of the higher symmetry of space group P6_3/mmc.", "Spin–orbit coupling takes the ground state's density of states at the Fermi level from 0.58 to 7.12 per eV per atom. So large a change may come from a sharp peak, and is then unreliable."]}, "run_times": {"this_property": ["The learned potential PET-OMat, first guess at the structure, which DFT may not use (6 atoms): 9 s on 4 vCPUs (AMD EPYC).", "The learned potential PET-OMat, screening and relaxations of candidate slabs, 3 runs (at most 112 atoms): from 26 s (1 face) to 3.1 min (13 faces) on 16 vCPUs (AMD EPYC), summing to 4.1 min.", "r²SCAN relaxation in a fixed cell, 5 runs (cell with vacuum, 5 steps): from 19 s (12 atoms, 49 k-points) to 4.3 min (36 atoms, 24 k-points) on 16 vCPUs, summing to 7.4 min.", "r²SCAN single point, 6 runs: from 21 s (12 atoms, 660 k-points) to 62 s (36 atoms, 48 k-points, cell with vacuum) on 16 vCPUs, summing to 3.7 min.", "r²SCAN single point, 4 runs: from 23 s (6 atoms, 1,210 k-points) to 89 s (6 atoms, 1,232 k-points) on 4 vCPUs (Intel Xeon), summing to 4.0 min.", "Together these used 4.3 vCPU-hours.", "These runs were for 5 cuts of its faces together."]}}